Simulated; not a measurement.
{"title": "AlCl₃(g) → AlCl₂* + Cl*, at two bonded surface atoms (bare Ga and bare N) on GaN(11-20)", "sort": "dissociative adsorption", "process": "epitaxy on GaN from the vapour, or its doping, pretreatment or contamination", "equation": "AlCl₃(g) → AlCl₂* + Cl*", "surface": "GaN(11-20): the unreconstructed a-plane. It is clean. The site is two bonded surface atoms (Ga and N), which are bare. In the equation, * marks a group on the surface.", "molecules": ["aluminium trichloride"], "series": [{"series": "dissociative adsorption, as the reaction changes (crystal: GaN; face: (11-20); cover of the other sites: none; at two bonded surface atoms (bare Ga and bare N))", "what_changes": "the reaction", "here": "AlCl₃(g) → AlCl₂* + Cl*"}, {"series": "dissociative adsorption, as the face changes (reaction: AlCl₃(g) → AlCl₂* + Cl*; crystal: GaN; cover of the other sites: none)", "what_changes": "the face", "here": "(11-20), at two bonded surface atoms (bare Ga and bare N)"}, {"series": "dissociative adsorption, as the crystal changes (reaction: AlCl₃(g) → AlCl₂* + Cl*; face: (11-20); cover of the other sites: none; site: two bonded surface atoms)", "what_changes": "the crystal", "here": "GaN, at two bonded surface atoms (bare Ga and bare N)"}], "method": {"slab": "The slab has 5 atomic layers, and was built at the bulk's r²SCAN+rVV10 lattice constants. Its lowest layer is held, as is the underside's ending of H. The top's reconstruction and cover were chosen, and weren't tested against others. For this record DFT relaxed all but the 32 held atoms of the slab's 96 (Ga₄₀N₄₀H₁₆), in a periodic cell of 11.01 by 10.35 Å at 90° (1.14 nm²) that is 25 Å high. Any DFT that went into making the slab beforehand, as for its lattice constants, was done in our DFT code, another plane-wave PAW code.", "dft": "Plane-wave PAW DFT in VASP 6.6.1, with a cutoff of 500 eV, a 2×2 mesh of k-points shifted from Γ by 0.5 and 0.5 of a step, Gaussian smearing of 0.02 eV and a dipole correction. Each gas is one molecule in a box, at the same cutoff. The PAW datasets are VASP's Al, Cl_h, Ga_d, H_GW and N_GW_new, whose projectors are applied in real space on slabs. Structures were converged on r²SCAN+rVV10's own forces, to 0.03 eV/Å unless a doubt says otherwise, by our optimiser, in which a learned potential only chooses the next point. Each energy is then a single point from a fresh start, with its total moment held at a whole number. Where a closed shell on a slab had orbitals that polarise easily, or a narrow gap, a start with opposed moments was tried too, and a triplet if that won, if the gap was narrow or, in r²SCAN+rVV10, if one atom had filled and empty levels close together. A molecule with a small gap was tried at other total moments. Other methods began from r²SCAN+rVV10's moments, and on a slab kept an open shell's total. The lowest state is given, and that search can miss a lower one. The values in HSE06-D3(BJ), rev-vdW-DF2 and RPBE are such single points on r²SCAN+rVV10's structures, and not those methods' own minima or saddles. RPBE has no dispersion term, so can put a state that dispersion binds, as it does a large adsorbed molecule, far too high. Short launches in RPBE start each run, seed its spins, and print the charges of r²SCAN+rVV10's orbitals, which they then hold still. Their energies and forces, of which VASP can warn, aren't used.", "search": "Paths were searched with the potential PET-MAD (PET-MAD-S 1.6, learned from r²SCAN without spin), with D3(BJ) added. From 2 choices of reacting atoms it relaxed 96 poses with the bonds half made, tried to climb from 19 of them to saddles, and drove the bonds from 10 other starts, and found 22 paths, repeats included. The choices were of these sorts: AlCl₂ goes to the Ga atom and Cl to the N atom; AlCl₂ goes to the N atom and Cl to the Ga atom. 2 of the lowest paths were then tried in DFT. The record gives one that runs downhill from the gas if there is one, and otherwise the lowest, preferring those without side reactions. Each saddle has a negative curvature in DFT, and was followed down on both sides. A lower path, or another reaction altogether, may exist. Any barrier between the gas and the path's start wasn't searched for in DFT.", "zero_point_terms": "They are harmonic, from the vibrations of 10 atoms at and around the reacting bonds, with all the others held. Each is for r²SCAN+rVV10's own states, and needn't suit a method whose value is between others. DFT's are from central differences of 0.03 Å, which soften the turning of an X–H, so that a free H₂'s or HF's reads up to about 200i cm⁻¹. "}, "known_errors": ["This sort of step missed our check against measurements. Against 3 measured activation energies of hydrides' and HCl's sticking on Si(001) and Ge(001), with zero-point terms added and the lowest of our mechanisms for each, r²SCAN+rVV10 was off by 0.33 eV on average (98% of their mean size), and too low in each. On the same structures the error was 0.26 eV (77%) in HSE06-D3(BJ), 0.21 eV (62%) in rev-vdW-DF2, 0.19 eV (57%) in RPBE. An apparent activation energy of sticking is only a rough measure of the saddle's energy from the gas. These checks, and any counts of repeated searches, are from calculations in our DFT code, another code. On our DFT code's structures for 81 cases, VASP's barriers and energies differed from that code's by a mean 0.016 eV in r²SCAN+rVV10 (1.4% of their mean size), by 0.009 eV or less in HSE06-D3(BJ) and RPBE (under 1%), and by 0.031 eV in rev-vdW-DF2 (3%). In the 38 quickest of 64 cases that were repeated whole, r²SCAN+rVV10's values differed by a median 0.013 eV (1%). But three of those searches ended with another path or site, and had values up to fourfold, or 1.5 eV, apart.", "In 94 random steps of this kind, a second search with two to four times the tries found a path more than 0.1 eV lower, or one with no barrier, in 6, where barriers averaged 1.0 eV. Six slower ones hadn't ended, and neither search can find a mechanism that wasn't among its routes.", "In our DFT code, a finer k-mesh moved barriers and reaction energies by under 0.01 eV on average (under 1%), and by 0.17 eV at most.", "Energies are electronic ones, extrapolated to no smearing, with no zero-point, thermal or entropy terms and no spin–orbit coupling. They hold for this slab and coverage, and the slab's size wasn't varied for this case."], "reacting_bonds": {"site_and_mechanism": "AlCl₂ goes to the N atom and Cl to the Ga atom", "bonds_to_form": ["Al97–N7", "Cl98–Ga10"], "bonds_to_break": ["Al97–Cl98"]}, "outcome": "One saddle was found on the path.", "values": [{"quantity": "barrier", "definition": "The energy of the saddle less that of the adsorbed complex. The path itself starts 0.24 eV above the latter, and no barrier between those two was calculated.", "eV": {"r²SCAN+rVV10": 1.64, "HSE06-D3(BJ)": 1.62, "rev-vdW-DF2": 1.54, "RPBE": 1.57}, "agreement": "The slab's 3 methods with dispersion span 0.10 eV, or 6% of r²SCAN+rVV10's value.", "zero_point_term_to_add_eV": {"r²SCAN+rVV10": -0.03}}, {"quantity": "saddle's energy from the gas", "definition": "The energy of the saddle less that of the reactants apart. It's negative where the saddle lies below the gas's level.", "eV": {"r²SCAN+rVV10": -1.87, "HSE06-D3(BJ)": -2.07, "rev-vdW-DF2": -1.57, "RPBE": -0.3}, "agreement": "The slab's 3 methods with dispersion agree on the sign, and span 0.50 eV, or 27% of r²SCAN+rVV10's value. RPBE, without dispersion, has the same sign as r²SCAN+rVV10.", "zero_point_term_to_add_eV": {"r²SCAN+rVV10": 0.01}}, {"quantity": "reverse barrier", "definition": "The energy of the saddle less that of the path's end.", "eV": {"r²SCAN+rVV10": 0.18, "HSE06-D3(BJ)": 0.17, "rev-vdW-DF2": 0.19, "RPBE": 0.16}, "agreement": "The slab's 3 methods with dispersion span 0.02 eV, or 11% of r²SCAN+rVV10's value.", "zero_point_term_to_add_eV": {"r²SCAN+rVV10": 0.0}}, {"quantity": "adsorption energy", "definition": "The energy of the adsorbed complex less that of the reactants apart. It's negative where the gas binds, before it reacts. Only places near the reacting sites were searched.", "eV": {"r²SCAN+rVV10": -3.52, "HSE06-D3(BJ)": -3.69, "rev-vdW-DF2": -3.11, "RPBE": -1.88}, "agreement": "The slab's 3 methods with dispersion agree on the sign, and span 0.58 eV, or 16% of r²SCAN+rVV10's value. RPBE, without dispersion, has the same sign as r²SCAN+rVV10.", "zero_point_term_to_add_eV": {"r²SCAN+rVV10": 0.05}}, {"quantity": "reaction energy", "definition": "The energy of the path's end less that of the reactants apart. It's negative where the step releases energy. The product is the minimum in which this path ends, and may not be the lowest.", "eV": {"r²SCAN+rVV10": -2.05, "HSE06-D3(BJ)": -2.24, "rev-vdW-DF2": -1.75, "RPBE": -0.46}, "agreement": "The slab's 3 methods with dispersion agree on the sign, and span 0.49 eV, or 24% of r²SCAN+rVV10's value. RPBE, without dispersion, has the same sign as r²SCAN+rVV10.", "zero_point_term_to_add_eV": {"r²SCAN+rVV10": 0.01}}], "rate_constants": {"about": "log₁₀ of rates in s⁻¹ over one saddle at one site, by harmonic transition-state theory. Each takes its method's energies, and r²SCAN+rVV10's quantum vibrations of the atoms that the zero-point terms cover, with those under 50 cm⁻¹ raised to that. The spread is that of the methods with dispersion. It isn't the whole error, since tunnelling, other paths, anharmonic motion and the other atoms' entropy are left out. None is given where a barrier is too low for the theory, or from a molecule that the method binds by under 3kT. They haven't been checked against measurements, and aren't rates of growth or etching.", "tables": [{"of": "From the adsorbed complex over the saddle. The molecule can desorb instead, so this doesn't rank gases by how readily they react.", "rates": [{"celsius": 700, "log10_per_second": {"r²SCAN+rVV10": 4.6, "HSE06-D3(BJ)": 4.7, "rev-vdW-DF2": 5.1, "RPBE": 5.0}, "spread_in_decades": 0.5}, {"celsius": 900, "log10_per_second": {"r²SCAN+rVV10": 6.0, "HSE06-D3(BJ)": 6.2, "rev-vdW-DF2": 6.5, "RPBE": 6.3}, "spread_in_decades": 0.5}, {"celsius": 1100, "log10_per_second": {"r²SCAN+rVV10": 7.1, "HSE06-D3(BJ)": 7.2, "rev-vdW-DF2": 7.5, "RPBE": 7.3}, "spread_in_decades": 0.4}]}, {"of": "Backwards from the path's end over the saddle.", "rates": [{"celsius": 700, "log10_per_second": {"r²SCAN+rVV10": 11.9, "HSE06-D3(BJ)": 12.0, "rev-vdW-DF2": 11.9, "RPBE": 12.0}, "spread_in_decades": 0.1}, {"celsius": 900, "log10_per_second": {"r²SCAN+rVV10": 12.1, "HSE06-D3(BJ)": 12.1, "rev-vdW-DF2": 12.0, "RPBE": 12.2}, "spread_in_decades": 0.1}, {"celsius": 1100, "log10_per_second": {"r²SCAN+rVV10": 12.2, "HSE06-D3(BJ)": 12.2, "rev-vdW-DF2": 12.2, "RPBE": 12.3}, "spread_in_decades": 0.0}]}]}, "notes": ["HSE06-D3(BJ)'s exact exchange is on VASP's coarser grid (PRECFOCK = Fast). "], "states": {"about": "All of these are r²SCAN+rVV10's, unless a key names another method. An atom's number is its place in the cell, and a bonded neighbour is any atom within about 1.3 times the sum of the covalent radii, which at a saddle can be a mere contact. Energies count from the surface before the step, with any arriving gas far away. An imaginary wavenumber is from DFT's curvature along a direction that the optimiser's model gave, so its size is roughly a lower limit. A slab's gap and edges are those of the whole thin slab at its k-points, surface states and underside included, so they aren't the material's own. Those points omit Γ, so they can overstate even the slab's gap, and serve only to compare states. Where a molecule has no bound empty level, its LUMO is a state of its box. The dipole is the whole cell's, and is positive where its positive end is on top. Bader's charges are from VASP's smooth valence density, in basins that critic2 found, and in tests lay up to 0.23 e from those of our DFT code (about 6% of Si's, and 10% of H's). ", "in_order": [{"state": "the surface before the step", "is": "a minimum", "bonded_neighbours_Å": {"N7": "Ga5 1.84, Ga10 1.86, Ga25 1.92", "Ga10": "N12 1.84, N7 1.86, N24 1.92"}, "bader_charges_e": {"N7": -1.52, "Ga10": 1.51}, "gap_eV": {"r²SCAN+rVV10": 3.08, "HSE06-D3(BJ)": 3.94}, "band_edges_from_the_vacuum_eV": {"r²SCAN+rVV10": {"highest_filled": -6.2, "lowest_empty": -3.12}, "HSE06-D3(BJ)": {"highest_filled": -6.65, "lowest_empty": -2.7}}, "dipole_e_Å": 0.04}, {"state": "the arriving gas", "is": "a molecule of AlCl₃", "lengths_Å": {"Al97–Cl98": 2.06}, "bonded_neighbours_Å": {"Al97": "Cl99 2.06, Cl98 2.06, Cl100 2.06", "Cl98": "Al97 2.06"}, "bader_charges_e": {"Al97": 2.36, "Cl98": -0.79}, "homo_lumo_gap_eV": {"r²SCAN+rVV10": 6.51, "HSE06-D3(BJ)": 7.16}}, {"state": "the adsorbed complex", "is": "a minimum off the path, the lowest that was found with the gas whole, which may lie at another site", "energy_eV": -3.52, "lengths_Å": {"Al97–Cl98": 2.19, "Al97–N7": 1.86, "Cl98–Ga13": 2.4}, "bonded_neighbours_Å": {"N7": "Al97 1.86, Ga5 1.92, Ga10 1.94, Ga25 2.02", "Ga13": "N15 1.86, N12 1.88, N27 1.96, Cl98 2.40", "Al97": "N7 1.86, Cl99 2.10, Cl100 2.18, Cl98 2.19", "Cl98": "Al97 2.19, Ga13 2.40"}, "bader_charges_e": {"N7": -1.79, "Ga13": 1.59, "Al97": 2.39, "Cl98": -0.73, "sum over the atoms from the gas": 0.12}, "gap_eV": {"r²SCAN+rVV10": 2.89, "HSE06-D3(BJ)": 3.78}, "dipole_e_Å": -0.21, "other_bonds_since_the_reactants": "Ga9–Cl100 and Ga13–Cl98 formed"}, {"state": "the path's start", "is": "a minimum", "energy_eV": -3.28, "lengths_Å": {"Al97–N7": 1.83, "Cl98–Ga10": 2.53, "Al97–Cl98": 2.2}, "other_bonds_since_the_reactants": "Ga13–Cl100 formed"}, {"state": "the saddle", "is": "a saddle", "energy_eV": -1.87, "lengths_Å": {"Al97–N7": 1.85, "Cl98–Ga10": 2.17, "Al97–Cl98": 4.19}, "angles_deg": {"Cl98–Al97–N7": 51, "Al97–Cl98–Ga10": 63}, "bonded_neighbours_Å": {"N7": "Al97 1.85, Ga5 1.95, Ga25 1.97, Ga10 2.12", "Ga10": "N12 1.87, N24 2.01, N7 2.12, Cl98 2.17", "Al97": "N7 1.85, Cl100 2.10, Cl99 2.13", "Cl98": "Ga10 2.17"}, "bader_charges_e": {"N7": -1.83, "Ga10": 1.62, "Al97": 2.34, "Cl98": -0.62, "sum over the atoms from the gas": 0.23}, "gap_eV": {"r²SCAN+rVV10": 2.75, "HSE06-D3(BJ)": 3.59}, "dipole_e_Å": -0.17, "other_bonds_since_the_reactants": "Ga5–Cl99 and Ga9–Cl100 formed"}, {"state": "the path's end", "is": "a minimum", "energy_eV": -2.05, "lengths_Å": {"Al97–N7": 2.0, "Cl98–Ga10": 2.16, "Al97–Cl98": 4.63}, "bonded_neighbours_Å": {"N7": "Ga5 1.90, Ga25 1.95, Ga10 2.20, Al97 2.00", "Ga10": "N12 1.87, N24 2.04, N7 2.20, Cl98 2.16", "Al97": "N7 2.00, N3 2.07, Cl100 2.14, Cl99 2.17", "Cl98": "Ga10 2.16"}, "bader_charges_e": {"N7": -1.76, "Ga10": 1.6, "Al97": 2.38, "Cl98": -0.61, "sum over the atoms from the gas": 0.3}, "gap_eV": {"r²SCAN+rVV10": 2.65, "HSE06-D3(BJ)": 3.52}, "dipole_e_Å": -0.31, "other_bonds_since_the_reactants": "N3–Al97, Ga5–Cl99 and Ga9–Cl100 formed"}]}, "structures": {"about": "Positions in Å of the reacting groups and the atoms that hold them, with the vacuum along +z. The slab is periodic in its plane, so two bonded atoms may be printed a cell apart. The minima and saddles are r²SCAN+rVV10's.", "the path's start": "N3 0.91 1.96 13.67; Ga5 4.74 2.64 13.51; N7 4.65 4.55 13.60; Ga9 0.72 5.33 13.47; Ga10 6.43 5.34 13.52; N12 6.44 7.17 13.64; Ga13 4.72 7.88 13.58; N24 7.35 4.54 12.07; Ga25 3.65 5.22 12.08; Al97 4.43 4.81 15.40; Cl98 6.55 4.77 15.98; Cl99 3.45 3.02 16.02; Cl100 3.61 6.78 15.74", "the saddle": "N3 1.08 2.09 13.72; Ga5 4.85 2.54 13.46; N7 4.35 4.40 13.73; Ga9 0.69 5.41 13.52; Ga10 6.31 5.21 13.81; N12 6.36 7.07 13.64; Ga13 4.74 7.89 13.44; N24 7.25 4.55 12.16; Ga25 3.64 5.19 12.08; Al97 3.00 3.77 14.82; Cl98 7.03 4.47 15.72; Cl99 3.78 1.99 15.71; Cl100 1.63 4.93 15.90", "the path's end": "N3 1.18 2.17 13.73; Ga5 4.87 2.54 13.50; N7 4.21 4.31 13.75; Ga9 0.70 5.43 13.57; Ga10 6.24 5.17 13.83; N12 6.33 7.03 13.64; Ga13 4.73 7.88 13.44; N24 7.24 4.55 12.17; Ga25 3.63 5.17 12.10; Al97 2.64 3.38 14.56; Cl98 7.01 4.43 15.71; Cl99 3.74 1.85 15.63; Cl100 1.58 4.78 15.79"}, "run_times": ["relaxations with the learned potential PET-MAD and D3(BJ) (96 atoms): 31 s on 8 vCPUs (Intel Xeon).", "search for the step's paths with the learned potential PET-MAD and D3(BJ) (100 atoms): 2,254 s on 16 vCPUs (AMD EPYC).", "r²SCAN+rVV10 relaxation in VASP, with the learned potential PET-MAD choosing the steps, 4 runs (96 to 100 atoms): 861 to 1,450 s each on 32 vCPUs (AMD EPYC, Intel Xeon).", "r²SCAN+rVV10 single point in VASP, after a rough start in RPBE, 7 runs (96 to 100 atoms): 460 to 893 s each on 32 vCPUs (AMD EPYC, Intel Xeon).", "r²SCAN+rVV10 relaxation of a molecule in VASP, with the learned potential PET-MAD choosing the steps (4 atoms): 204 s on 8 vCPUs (AMD EPYC).", "r²SCAN+rVV10 single point of a molecule in VASP, after a rough start in RPBE (4 atoms): 111 s on 8 vCPUs (AMD EPYC).", "r²SCAN+rVV10 search for saddles and their ends in VASP, with the learned potential PET-MAD choosing the steps (100 atoms): 7,655 s on 32 vCPUs (AMD EPYC).", "rev-vdW-DF2 single point of a molecule in VASP, after a rough start in RPBE (4 atoms): 43 s on 8 vCPUs (AMD EPYC).", "RPBE single point of a molecule in VASP, after a rough start in RPBE (4 atoms): 27 s on 8 vCPUs (Intel Xeon).", "HSE06-D3(BJ) single point of a molecule in VASP, after a rough start in RPBE (4 atoms): 38 s on 8 vCPUs (AMD EPYC).", "rev-vdW-DF2 single point in VASP, after a rough start in RPBE, 4 runs (96 to 100 atoms): 364 to 737 s each on 32 vCPUs (AMD EPYC).", "RPBE single point in VASP, after a rough start in RPBE, 4 runs (96 to 100 atoms): 197 to 405 s each on 32 vCPUs (AMD EPYC, Intel Xeon).", "HSE06-D3(BJ) single point in VASP, after a rough start in RPBE, 4 runs (96 to 100 atoms): 5,688 to 11,873 s each on 32 vCPUs (AMD EPYC, Intel Xeon).", "r²SCAN+rVV10 force constants by finite differences in VASP, 4 runs (96 to 100 atoms): 7,113 to 19,647 s each on 32 vCPUs (AMD EPYC).", "r²SCAN+rVV10 force constants by finite differences in VASP (4 atoms): 644 s on 8 vCPUs (AMD EPYC)."]}